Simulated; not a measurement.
{"formula": "NaGdW2O8", "space_group": "I-4", "property": "band gap and magnetic moments under pressure", "method": {"name": "r²SCAN, from cells of slightly less and more volume with the shape and atoms relaxed, at 0 K", "program": "dft", "known_error": "In our tests of r²SCAN on nine mostly stiff crystals without moments, the gap's dE/d ln V was on average 1.0 eV from the measured one and its dE/dP 7 meV per GPa, though a soft crystal's error per GPa can be many times that, and those tests say nothing of a magnet's slopes."}, "notes": ["The slopes leave out spin–orbit coupling, which can change them.", "The remaining notes are on the crystal's structure and ground state.", "In a wide-gap oxide of Ti, V, Nb, Ta, Mo or W, the gap in r²SCAN is typically 0 to 15% below the measured edge of absorption, by our tests.", "r²SCAN can choose the wrong magnetic order, or give one to a crystal that really has none."], "caution": "Some of these results are doubtful; see the notes after them.", "values": {"gap_slope_with_pressure_meV_per_GPa": 5.2, "gap_slope_with_log_volume_eV": -0.43, "least_direct_gap_slope_with_log_volume_eV": -0.32, "log_moment_slope_with_log_volume": 0.01, "hydrostatic_bulk_modulus_GPa": 82.4}, "structure": {"cell": {"a": 5.238, "c": 11.292}, "sites": [["Na", "2a", 0, 0, 0], ["Gd", "2c", 0, 0.5, 0.25], ["W", "2b", 0, 0, 0.5], ["W", "2d", 0, 0.5, 0.75], ["O", "8g", 0.1482, 0.2405, 0.4109], ["O", "8g", 0.1612, 0.7412, 0.8335]], "relaxed_in": "r²SCAN", "starting_structure": "a calculated one, made by putting other elements into a structure from the Materials Project or the Crystallography Open Database and relaxing it with the learned potential PET-OMat"}, "ground_state": {"method": "r²SCAN", "program": "dft", "energy_above_hull_meV_per_atom": 0, "band_gap_eV": 4.34, "band_gap_with_spin_orbit_eV": 4.28, "magnetic_order": "ferromagnetic", "kind_of_order_is_decided_in_this_method": false}, "notes_on_the_results": {"notes": ["With 2% less and more volume (steps of 0.02 in ln V), and the shape and atoms relaxed, in the same magnetic order, the pressure changes by +1.71 and −1.58 GPa, which is a bulk modulus of 82.4 GPa. Each 1% of volume changes a by 0.29% and c by 0.42%.", "The r²SCAN gap changes by +8 meV when squeezed and by −9 meV when stretched, so dE/d ln V is −0.43 eV and dE/dP is 5.2 meV per GPa.", "The least direct gap changes by +5 meV when squeezed and by −8 meV when stretched, so its dE/d ln V is −0.32 eV and its dE/dP is 3.8 meV per GPa.", "The integral of the spin density's size, which is 0.59 μB per atom, changes by −0.02% when squeezed and by +0.02% when stretched, so d ln m/d ln V is 0.01. The net moment doesn't change.", "A slope of under 1 eV in the volume is within the method's error, so even its sign is unsure.", "The remaining notes are on the crystal's structure and ground state.", "The magnetic order is undecided, since the lowest states are too close to rank with confidence."]}, "run_times": {"this_property": ["r²SCAN relaxation in a fixed cell, 5 runs (12 atoms, 245 k-points, spin-polarised): from 7 s (1 step) to 59 s (4 steps) on 16 vCPUs, summing to 2.4 min.", "r²SCAN single point with band energies, 3 runs (12 atoms, 245 k-points, bands at 26 k-points, spin-polarised): 6 to 19 s each on 16 vCPUs, summing to 43 s.", "Together these used 50 vCPU-minutes."]}}